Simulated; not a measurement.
{"formula": "InV0.75P0.25O4", "space_group": "Cmcm", "property": "random alloy", "of": {"alloy": "InV1-xPxO4", "x": 0.25}, "method": {"name": "r²SCAN on a special quasirandom cell of 120 atoms, at 0 K and without the entropy of mixing; the gap is HSE06's without spin–orbit coupling, self-consistent on one k-point, plus what a dense mesh adds in the end members, and with degenerate band edges averaged", "program": "The DFT code, and icet 4.0 for the arrangement", "known_error": "In our tests on 35 oxides of early transition metals to which it gave over 4 eV, HSE06's gap was always wider than the measured one, mostly an edge of absorption, by 1.0 eV on average; in 15 alloys, mostly of tetrahedral semiconductors, its bowing was 0.2 eV off on average."}, "notes": ["A point with no name holds a band edge of an end member, and in the alloy may lie on a valley's slope.", "In our tests two codes' mixing energies differed by up to 1.3 meV per atom, which here would be 0.04 eV in the interaction parameter.", "The distances are means over each shared site's 4 nearest atoms.", "Our list of phases has no other structure of this formula, so none was compared.", "Coordinates of k are in the reciprocal axes of the conventional cell."], "structure": {"cell": {"a": 5.639, "b": 8.395, "c": 6.69}, "sites": [["In", "4a", 0, 0, 0], [{"V": 0.75, "P": 0.25}, "4c", 0, 0.3581, 0.25], ["O", "8f", 0, 0.2495, 0.0494], ["O", "8g", 0.2476, 0.9731, 0.25]], "relaxed_in": "r²SCAN", "starting_structure": "one between the relaxed InVO4 and InPO4, both begun in the structure of InVO4, which is a measured one from the Crystallography Open Database"}, "values": {"band_gap_eV": 4.7, "band_gap_with_spin_orbit_eV": 4.7, "gap_type": "direct", "valence_top_at": "zone-boundary point k = (0, 1, 0)", "conduction_bottom_at": "zone-boundary point k = (0, 1, 0)", "gaps_to_the_conduction_edge_at_other_points_eV": {"near k = (0.2, 1, 0)": 4.79, "Γ": 4.99, "near k = (0, 0, 0.25)": 5.08}, "bowing_at_this_x_eV": 1.93, "end_members_gaps_in_this_structure_eV": {"InVO4": 4.71, "InPO4": 4.46}, "mixing_energy_meV_per_atom": 5.4, "interaction_parameter_eV_per_shared_site": 0.174, "formation_energy_eV_per_atom": -2.269, "density_g_per_cm3": 4.71, "volume_Å3_per_atom": 13.19, "volume_above_vegards_law_percent": -0.1, "mean_nearest_neighbour_distances_Å": {"V–O": 1.71, "P–O": 1.55}}, "ground_state": {"method": "r²SCAN", "program": "dft", "energy_above_hull_meV_per_atom": 5}, "notes_on_the_results": {"notes": ["The bowing is of the gap at zone-boundary point k = (0, 1, 0), which is 4.71 eV in InVO4 and 6.12 in InPO4.", "The structure is the supercell's average, in InVO4's symmetry, and the atoms lie up to 0.23 Å from its sites. A learned potential took the relaxation's first steps, and DFT finished it.", "The formation energy is relative to tetragonal In, bcc V, black P (measured enthalpies usually start from red P or else from white P, which lies higher) and O₂ molecules."]}, "run_times": {"this_property": ["r²SCAN single point, 7 runs (12 atoms): from 6 s (60 k-points, spin-polarised) to 14 s (80 k-points) on 4 vCPUs, summing to 78 s.", "r²SCAN relaxation, 4 runs (12 atoms): from 7 s (48 k-points, 2 steps) to 13 s (48 k-points, 7 steps) on 4 vCPUs (AMD EPYC), summing to 45 s.", "r²SCAN relaxation (120 atoms, 2×2×2 k-mesh, 5 steps): 2.0 min on 16 vCPUs (AMD EPYC).", "r²SCAN single point with band energies, 6 runs (12 atoms): from 7 s (60 k-points, bands at 10 k-points) to 18 s (60 k-points, bands at 91 k-points) on 4 vCPUs, summing to 62 s.", "r²SCAN single point with band energies (120 atoms, 1 k-point, bands at 4 k-points): 33 s on 16 vCPUs (AMD EPYC).", "The learned potential PET-MAD, first guess at the structure, which DFT may not use (12 atoms): 13 s on 4 vCPUs (AMD EPYC).", "The learned potential PET-MAD, relaxations of the shaken end members, with the choice of their supercell (120 atoms): 66 s on 4 vCPUs (AMD EPYC).", "HSE06 single point with band energies, 4 runs (12 atoms, bands at 4 k-points): from 16 s (45 k-points) to 26 s (10 k-points) on 16 vCPUs (AMD EPYC), summing to 85 s.", "icet and the learned potential PET-MAD, search for a special quasirandom structure, and its relaxation to start DFT from (120 atoms): 61 s on 4 vCPUs (AMD EPYC).", "r²SCAN+SOC single point with band energies, 2 runs (12 atoms, 10 k-points, bands at 4 k-points): 14 to 16 s each on 4 vCPUs (AMD EPYC).", "HSE06 single point with unfolded bands (120 atoms, 1 k-point, bands at 4 k-points): 56 min on 16 vCPUs (AMD EPYC).", "Together these used 16 vCPU-hours.", "Its runs, timed or not, include those on its pure end members."]}}